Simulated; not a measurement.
{"formula": "RbCu2VS4", "space_group": "Ama2", "property": "quasiparticle band gap", "method": {"name": "G₀W₀ from r²SCAN with the DFT code's correction for the incomplete basis, without phonons or spin–orbit coupling, but for the values that name the coupling", "program": "The DFT code, with the basis correction from", "known_error": "In our tests on 40 compounds of Cu, G₀W₀ from r²SCAN with the basis correction and the self-energy's diagonal alone missed 26 measured band gaps by 0.3 eV on average (by 14% in the median) and by 0.8 at worst, and was too wide in 6 and too narrow in 20. It lay from 0.19 eV below to 0.78 eV above the 14 measured optical gaps, which excitons can lower, and differed from them by 7% in the median. Spin–orbit coupling was included in those tests."}, "notes": ["For the gap with spin–orbit coupling, each band edge is moved as the coupling moves it in r²SCAN.", "Coordinates of k are in the reciprocal axes of the conventional cell."], "values": {"band_gap_eV": 2.17, "gap_type": "indirect", "valence_top_at": "zone-boundary point k = (0, 0.5, 0.5)", "conduction_bottom_at": "Γ", "least_direct_gap_eV": 2.28, "least_direct_gap_at": "zone-boundary point k = (0, 0.5, 0.5)", "numerical_error_eV": 0.25, "quasiparticle_weight_at_valence_top": 0.7, "quasiparticle_weight_at_conduction_bottom": 0.68, "gap_between_the_same_states_in_r²SCAN_eV": 1.28, "gap_between_the_same_states_with_bare_exchange_eV": 12.1, "band_gap_with_spin_orbit_eV": 2.16, "least_direct_gap_with_spin_orbit_eV": 2.27}, "measured": ["Measured: band gap 1.45 eV (optical measurement)."], "structure": {"cell": {"a": 7.404, "b": 18.397, "c": 5.391}, "sites": [["Rb", "4b", 0.25, 0.1826, 0], ["Cu", "4a", 0, 0, 0.2629], ["Cu", "4b", 0.25, 0.396, 0.2464], ["V", "4b", 0.25, 0.3934, 0.7468], ["S", "4b", 0.25, 0.2991, 0.5096], ["S", "4b", 0.25, 0.4927, 0.5137], ["S", "8c", 0.0095, 0.3942, 0.9814]], "relaxed_in": "r²SCAN", "starting_structure": "a measured one from the Crystallography Open Database"}, "ground_state": {"method": "r²SCAN", "program": "dft", "energy_above_hull_meV_per_atom": 0, "band_gap_eV": 1.28, "magnetic_order": "none"}, "notes_on_the_results": {"notes": ["On 15 k-points, with the screening and the empty bands cut off at 100 eV, G₀W₀'s gap is an unconverged 2.36 eV between the final edge states. Extrapolating the mesh, from 6 and 15 points, changes that by −0.03 eV. The DFT code's own correction for the incomplete basis, taken from two further runs on that finer mesh, one without it and one with it and with the program's own choice of bands and screening cutoff, changes it by −0.17 eV. An edge lies between the mesh's points, where the correction is interpolated. The numerical error is about ±0.25 eV, mostly from the basis. The basis's share of that error isn't measured for this crystal, but is taken as 40% of the correction, and at least 0.25 eV.", "The compact d levels of Cu and V converge very slowly with the basis in GW, so where they form a band edge, the gap rests on the DFT code's correction for that basis, and may be off by a few tenths of an eV. Its accuracy isn't established for V, where the error may be larger.", "Spin–orbit coupling changes r²SCAN's gap by under 0.02 eV.", "As is usual, this G₀W₀ takes only the self-energy's diagonal, and linearises the quasiparticle equation. The weights Z are from the runs without the basis correction.", "The DFT code gives the quasiparticle levels and their correction for the basis, and our own scripts extrapolate them in k-points and interpolate them onto a denser mesh of k-points."]}, "run_times": {"this_property": ["G₀W₀@r²SCAN quasiparticle energies with their ground state (16 atoms, 6 k-points, 918 bands, 100 eV screening cutoff): 74 s on 4 vCPUs (Intel Xeon).", "G₀W₀@r²SCAN quasiparticle energies with their ground state (16 atoms, 15 k-points, 918 bands, 100 eV screening cutoff): 63 s on 16 vCPUs (Intel Xeon).", "r²SCAN single point with band energies, 2 runs (16 atoms, 36 k-points): 16 s (bands at 1 k-point) and 17 s (bands at 5 k-points) on 4 vCPUs (Intel Xeon).", "G₀W₀@r²SCAN quasiparticle energies without the basis correction, with their ground state (16 atoms, 15 k-points, 918 bands, 100 eV screening cutoff): 79 s on 4 vCPUs (Intel Xeon).", "G₀W₀@r²SCAN quasiparticle energies with the basis correction, with their ground state (16 atoms, 15 k-points, 556 bands, 101 eV screening cutoff): 72 s on 4 vCPUs (Intel Xeon).", "r²SCAN+SOC single point with band energies (16 atoms, 36 k-points, with a search for the band edges over many further k-points): 44 s on 16 vCPUs (Intel Xeon).", "Together these used 46 vCPU-minutes."]}}